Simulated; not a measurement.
{"formula": "La2MgAu4Sn3", "space_group": "P-4m2", "property": "band gap", "method": {"name": "HSE06, without phonons or spin–orbit coupling", "program": "dft", "known_error": "In our tests HSE06 closed several narrow gaps, of up to 0.3 eV, and an optical one of 0.75 eV. A zero can also be false where the real crystal has a lower symmetry."}, "values": {"band_gap_eV": 0.0, "band_gap_with_spin_orbit_eV": null}, "structure": {"cell": {"a": 4.585, "c": 11.362}, "sites": [["La", "2g", 0, 0.5, 0.2649], ["Mg", "1a", 0, 0, 0], ["Au", "1c", 0.5, 0.5, 0.5], ["Au", "1d", 0, 0, 0.5], ["Au", "2g", 0, 0.5, 0.8681], ["Sn", "1b", 0.5, 0.5, 0], ["Sn", "2g", 0, 0.5, 0.6353]], "relaxed_in": "r²SCAN", "starting_structure": "a calculated one from the Alexandria database"}, "ground_state": {"method": "r²SCAN", "program": "dft", "energy_above_hull_meV_per_atom": 15, "band_gap_eV": 0.0, "band_gap_with_spin_orbit_eV": 0.0, "magnetic_order": "none"}, "notes_on_the_results": {"notes": ["HSE06 with spin–orbit coupling wasn't run, since so plain a metal would have no gap with it either."]}, "run_times": {"this_property": ["HSE06 single point with band energies (10 atoms, 72 k-points, bands at 6 k-points): 42 s on 16 vCPUs (AMD EPYC)."]}}